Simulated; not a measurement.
{"film": "amorphous Ga–Zn oxide (Ga:Zn = 1:2)", "atoms_in_a_cell": {"Ga": 24, "Zn": 48, "O": 84}, "method": "Plane-wave PAW calculations in our DFT code, on periodic amorphous cells of about 72 metal atoms, which a learned potential quenched and r²SCAN relaxed. The other methods are single points there, and the nuclei are at rest. DD-PBE0 has 1/ε∞ of exact exchange, and HISS is a double range-separated hybrid. DD-RSH-CAM has Thomas and Fermi's range here, counting the d shells, which isn't fitted to ε(q) as the published method's is. In the gaps that share is 0.302 and that range 1.29 Å⁻¹, while for ε∞ DD-PBE0's share is 1.11 over r²SCAN's ε∞ of the cell. The structures are from the one k-point (¼, ¼, ¼), and the levels and masses from a 2×2×2 mesh that includes Γ. Permittivities are by perturbation theory, with the field on a shifted 2×2×2 mesh. The middle of the smooth cutoff is at 540 eV, or 510 in the hybrids and 570 in TASK, and the ageing's trials were at 330.", "film's_making": "The film is modelled by 7 cubic, periodic and stoichiometric cells of 156 atoms, with no surface and no hydrogen of their own. A learned potential cooled each from a melt, at 30 K/ps from 1,900 to 700 K, at no pressure. Most compositions were cooled more slowly, but those like this one then tend to crystallise. 1 more of this film's cells was dropped for beginning to crystallise. r²SCAN relaxed the cells to zero pressure, though a cube keeps a shear stress of about 1 GPa, and aged them: it put a vacancy (neutral, and +2) or a proton at each O, or a hydride beside each metal atom, relaxed, undid that and relaxed again, and kept any form that was over 0.04 eV lower with no O–O or metal–metal bond. A wider search can still find lower ones. A sputtered or ALD film isn't made so, and its structure may differ.", "definitions": "The gap is from the highest filled level to the lowest empty one. The former is a localised tail state, so it isn't a Tauc gap. An edge's zero is the electrostatic potential within 0.5 Å of the O nuclei, less the free atom's, as a mean. It depends on the PAW datasets, so only changes between films in one method mean anything. Those aren't band offsets, since the zero moves with O's neighbours, as a core level does. The mass is the mean of three at the conduction band's minimum, with no carriers. The ions' part is harmonic and at fixed strain, and one soft mode can raise it greatly, so a film's is its cells' median. A metal atom is bonded to each O within 2.65 Å for In, 2.4 for Ga and 2.5 for Zn. The number of atoms that a state is spread over is the inverse of the sum of their shares' squares. Bragg strength is the mean of the three largest |⟨exp(ik·r)⟩|², and crystal-like atoms are counted by Steinhardt's q₆, each for the more ordered of the cations and the anions. A cell that passed 0.35 or 25% was dropped.", "known_errors": "In one cell of InGaZnO₄, Γ alone gave gaps within 0.05 eV (1.1%) of this mesh's in r²SCAN, TASK, HSE06, PBE0, DD-RSH-CAM and G₀W₀, and finer meshes raised r²SCAN's ε∞ by 0.4%. G₀W₀'s gap there, at Γ, was 21% wider from HSE06 than from r²SCAN. Before any ageing, eight cells of InGaZnO₄ that were three times as large had mean gaps at Γ 11 ± 4% narrower in r²SCAN and 7 ± 2% in HSE06 than eight of this size (with standard errors). So the gap isn't converged in size, probably since a larger cell holds a deeper tail state. In r²SCAN those cells were 1.3 ± 0.8% denser, and their mean bonds 0.1 to 0.2% longer. For ten cells drawn at random across the films, r²SCAN in VASP (at 600 eV, with its own PAW datasets) gave gaps at Γ 1.2 to 2.7% narrower than our DFT code's, and pressures of 0.8 to 1.1 GPa, which our DFT code's stiffnesses turn into 0.8 to 1.2% more volume. With harder datasets, at 750 eV and Γ alone, one of them had −0.6 GPa.", "lab_check": "Against measured films, r²SCAN's densities of InGaZnO₄, In₂O₃ and Ga₂O₃ were 2.3% off and the peaks of six bond lengths 0.9% (root mean squares), within our bars of 5 and 2%. Ten measured gaps, of eight compositions from In:Ga:Zn 1:0:1 to Ga₂O₃, were compared with the nearest of ours. On average HSE06's were 21% too narrow, which misses our bar of 15%, r²SCAN's 56%, TASK's 25% and those of G₀W₀ on r²SCAN 6%, while HISS's were 8% too wide, DD-PBE0's 9% and DD-RSH-CAM's 34%. A measured gap is an extrapolated onset, which leaves out the tail states that set these. HSE06's changes with composition were off by 18% of the measured changes (0.14 eV), within our bar of 50%. With no bar set, for InGaZnO₄ and Ga₂O₃ the root of DD-PBE0's ε∞ was 3 to 5% under the refractive index at 620 to 980 nm, and that ε∞ with the ions' part was 1 and 10% over the static permittivity. The masses and edges weren't checked.", "cell": 4, "structure_in_r²SCAN": {"cube's_side_Å": 12.5606, "positions_Å": ["Ga 0.733 12.156 4.597", "Ga 1.032 5.301 8.990", "Ga 5.879 10.499 2.888", "Ga 6.005 4.879 0.729", "Ga 3.871 4.034 8.050", "Ga 10.133 2.032 9.793", "Ga 5.577 3.643 3.745", "Ga 11.951 10.031 6.407", "Ga 8.108 4.519 10.628", "Ga 0.608 6.868 11.470", "Ga 3.634 2.745 1.744", "Ga 10.115 6.909 10.538", "Ga 11.361 11.768 1.385", "Ga 7.098 3.776 7.961", "Ga 4.595 7.523 11.805", "Ga 9.571 11.721 10.832", "Ga 11.583 9.751 9.498", "Ga 4.866 12.040 10.290", "Ga 2.156 4.095 3.681", "Ga 8.651 6.177 7.539", "Ga 8.115 11.668 0.985", "Ga 9.432 11.138 7.542", "Ga 4.951 11.403 7.624", "Ga 5.853 5.955 6.068", "Zn 7.316 10.950 5.624", "Zn 8.004 1.404 5.917", "Zn 1.618 9.862 11.269", "Zn 0.805 7.019 3.866", "Zn 0.804 2.169 9.733", "Zn 3.907 10.028 0.360", "Zn 7.430 0.896 8.762", "Zn 6.732 9.782 11.279", "Zn 7.943 7.300 0.243", "Zn 7.137 8.939 7.865", "Zn 9.800 11.946 3.891", "Zn 2.902 6.453 1.442", "Zn 11.411 7.097 7.497", "Zn 10.335 5.590 4.690", "Zn 3.942 11.807 4.559", "Zn 0.997 9.283 1.280", "Zn 9.485 2.742 3.591", "Zn 12.551 2.105 1.607", "Zn 2.708 6.851 6.606", "Zn 5.091 8.730 5.391", "Zn 2.233 12.246 1.699", "Zn 5.289 0.208 0.467", "Zn 0.380 5.039 6.101", "Zn 1.898 1.921 6.547", "Zn 10.339 7.307 2.345", "Zn 11.208 4.519 2.184", "Zn 10.548 3.871 7.363", "Zn 6.882 0.796 3.314", "Zn 6.263 6.846 9.531", "Zn 11.827 0.722 7.289", "Zn 3.025 7.929 9.444", "Zn 11.997 9.733 3.498", "Zn 7.834 5.856 3.376", "Zn 5.665 2.845 10.629", "Zn 3.525 4.938 11.207", "Zn 3.083 1.651 11.723", "Zn 5.099 1.713 6.203", "Zn 8.243 9.112 2.974", "Zn 12.214 2.654 4.687", "Zn 3.111 9.312 3.096", "Zn 0.008 0.159 11.550", "Zn 10.902 9.152 12.536", "Zn 1.371 4.143 0.405", "Zn 5.669 7.762 1.966", "Zn 2.412 9.696 6.408", "Zn 1.815 12.105 9.148", "Zn 9.427 8.531 5.435", "Zn 11.555 4.037 11.260", "O 3.184 3.404 12.542", "O 10.157 10.961 9.249", "O 4.503 5.894 0.248", "O 5.510 3.514 1.855", "O 4.917 1.116 11.178", "O 7.293 2.859 9.579", "O 0.258 0.324 1.048", "O 1.199 8.801 3.110", "O 6.688 4.131 11.797", "O 7.105 7.062 6.904", "O 2.483 5.227 7.811", "O 6.139 12.015 8.959", "O 6.173 8.241 12.477", "O 6.791 2.050 7.194", "O 1.291 6.966 9.758", "O 1.351 3.602 5.224", "O 6.901 0.427 1.437", "O 12.039 3.776 0.590", "O 3.781 3.243 3.637", "O 5.506 4.594 7.287", "O 4.245 10.815 2.164", "O 9.334 4.580 3.172", "O 11.551 6.033 11.308", "O 8.760 9.515 7.020", "O 5.221 11.074 11.833", "O 9.942 6.722 6.182", "O 6.072 8.765 3.605", "O 11.621 6.205 3.134", "O 1.894 5.912 12.384", "O 0.347 1.103 5.588", "O 8.890 7.475 3.721", "O 0.563 10.716 9.931", "O 11.341 2.651 2.998", "O 8.195 11.011 11.812", "O 0.405 8.523 12.193", "O 11.004 11.608 6.696", "O 10.653 8.699 10.703", "O 11.784 11.751 3.583", "O 3.623 11.408 9.035", "O 1.015 1.049 8.159", "O 12.102 5.225 7.889", "O 9.791 3.747 10.416", "O 2.267 12.310 3.645", "O 6.916 6.221 1.662", "O 4.436 6.623 10.169", "O 9.466 8.228 1.001", "O 6.050 11.769 4.207", "O 11.202 4.064 5.538", "O 2.045 10.722 0.465", "O 4.083 3.683 9.833", "O 11.686 1.762 10.749", "O 1.698 3.059 2.158", "O 2.135 5.796 3.050", "O 8.806 1.118 4.230", "O 6.668 8.703 9.675", "O 2.993 8.496 7.661", "O 0.982 10.821 5.918", "O 4.274 12.502 6.339", "O 0.952 6.829 5.765", "O 3.620 0.988 1.142", "O 7.424 5.432 9.101", "O 8.658 6.200 11.421", "O 3.578 9.856 4.870", "O 0.874 3.996 10.277", "O 9.872 6.822 8.757", "O 3.330 8.805 11.287", "O 3.580 2.584 6.987", "O 8.740 10.409 4.383", "O 6.384 5.129 4.460", "O 8.133 12.287 6.964", "O 11.029 11.540 11.979", "O 6.178 2.111 4.525", "O 11.943 8.941 7.883", "O 8.646 4.349 7.075", "O 9.643 12.172 1.868", "O 7.285 10.212 1.737", "O 3.782 8.175 1.598", "O 1.747 0.698 10.823", "O 10.582 2.045 7.987", "O 11.654 9.945 1.597", "O 5.876 10.023 6.733", "O 4.409 6.948 5.662", "O 8.912 0.703 10.093", "O 11.311 8.999 5.058"], "greatest_shear_stress_from_being_held_cubic_GPa": 1.0}, "network_in_r²SCAN": {"percent_of_atoms_by_their_number_of_bonds": {"Ga": {"4": 79, "5": 21}, "Zn": {"3": 8, "4": 75, "5": 17}, "O": {"3": 46, "4": 54}}, "bonds'_quartiles_Å": {"Ga–O": [1.838, 1.858, 1.885], "Zn–O": [1.94, 1.982, 2.04]}, "percent_of_linked_polyhedra_that_share": {"a corner": 86, "an edge": 14, "a face": 0}, "radius_of_a_cell's_widest_void_to_the_nuclei_Å": 3.0, "Bragg_strength": 0.18, "percent_of_crystal-like_atoms": 0, "mean_Bader_charges_e": {"Ga": 1.94, "Zn": 1.31, "O": -1.3}}, "edge_states_in_HSE06": {"highest_filled": {"atoms_that_it_is_spread_over": 13, "percent_on": {"Ga": 1, "Zn": 18, "O": 80}}, "lowest_empty": {"atoms_that_it_is_spread_over": 143, "percent_on": {"Ga": 14, "Zn": 38, "O": 47}}}, "warnings_on_these_values": ["permittivities: soft_polar_mode"], "values": {"gap, in eV": {"r²SCAN": 1.69, "TASK": 2.76, "HSE06": 2.92, "HISS": 3.82, "DD-PBE0": 4.14, "DD-RSH-CAM": 4.98, "G₀W₀ on r²SCAN": 3.52}, "valence edge against a reference at the O atoms, in eV": {"r²SCAN": -10.11, "TASK": -10.6, "HSE06": -11.0, "HISS": -12.01, "DD-PBE0": -11.8, "DD-RSH-CAM": -12.68}, "conduction edge against a reference at the O atoms, in eV": {"r²SCAN": -8.42, "TASK": -7.85, "HSE06": -8.08, "HISS": -8.19, "DD-PBE0": -7.66, "DD-RSH-CAM": -7.7}, "electron's effective mass, in m₀": {"r²SCAN": 0.267, "TASK": 0.326, "HSE06": 0.295}, "optical permittivity ε∞": {"r²SCAN": 3.75, "DD-PBE0": 3.31}, "ions' part of the static permittivity": {"r²SCAN": 7.3}, "density, in g/cm³": {"r²SCAN": 5.16}, "mean Ga–O bond, in Å": {"r²SCAN": 1.874}, "mean Zn–O bond, in Å": {"r²SCAN": 2.006}, "mean number of bonds of Ga": {"r²SCAN": 4.21}, "mean number of bonds of Zn": {"r²SCAN": 4.08}, "mean number of bonds of O": {"r²SCAN": 3.54}}, "ageing_in_r²SCAN": {"trials": 327, "of_which_lowered_the_cell": 1, "lower_forms_taken": 1, "each_cell's_fall_in_energy_eV": [0.52], "like_trials_afterwards_at_random_sites": 24, "falls_of_over_0.04_eV_in_those": []}, "note_on_the_runs": "A run of the ageing, or of its test, holds dozens to hundreds of relaxations, of which only the longest gives the steps and atoms below. A figure in a warning there is one run's.", "run_times": ["anneals by molecular dynamics, and relaxations with a learned potential, and not DFT, 5 runs (156 atoms): 131 to 1,060 s each on one shared H100.", "r²SCAN relaxation of the atoms and the volume, in our DFT code (156 atoms): 50 s on 16 vCPUs (AMD EPYC).", "r²SCAN relaxations that age the cell, in our DFT code (157 atoms): 954 s on one H200.", "r²SCAN relaxation of the atoms and the volume, in our DFT code (156 atoms): 9 s on one H200.", "permittivities by perturbation theory, in r²SCAN and then DD-PBE0, in our DFT code (156 atoms): 145 s on one H200.", "single points in r²SCAN, TASK, HSE06, HISS, DD-PBE0, DD-RSH-CAM, with the search for lower states, in our DFT code (156 atoms): 147 s on one H200.", "G₀W₀ on r²SCAN, in our DFT code (156 atoms): 31 s on one H200.", "effective masses by perturbation theory, in r²SCAN, TASK and HSE06, in our DFT code (156 atoms): 23 s on one H200.", "r²SCAN relaxations that test the cell's ageing, in our DFT code (155 atoms): 80 s on one H200."]}